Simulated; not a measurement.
{"formula": "CoNiRh", "space_group": "Imm2", "property": "optical response and colour of a metal", "method": {"name": "r²SCAN", "program": "dft", "known_error": "In our tests on 21 metals, its reflectance near 633 nm missed the measured one by 4 percentage points in the median, but by 19 to 28 in copper, TiN and AuAl₂, and in an earlier test by 38 in VN."}, "notes": ["The spectrum is that of independent particles, without local fields or spin–orbit coupling. The free electrons' damping isn't calculated, but taken as 0.1 eV. The transitions between bands are smeared by 0.1 eV, and their lifetimes, which would smooth peaks and dips, are left out.", "A reflectance is a flat surface's at normal incidence, and the colour is that of its mirror reflection in daylight. They and ε are means over polarisations. The film is free-standing and has that mean ε, and the sunlight is AM1.5G. The sphere is far smaller than the wavelength, and a value for a range is a mean over photon energy.", "These are the figures of the magnetic order that is given, and can change much with that order. The plasma energy and colour can be far off if the moments are false.", "The lowest plasmon is taken as the first energy at which ε₁ rises through zero with an ε₂ under 2, or under 5 if that zero is sharp.", "The remaining notes are on the crystal's structure and ground state.", "r²SCAN puts the magnetic metals Cr, Fe and Co too low in energy beside many of their compounds, so one that has been made can seem unstable, most of all where that element is among its competing phases.", "r²SCAN can give a metal moments that are too large, or that the real one lacks, and can choose the wrong order."], "caution": "The crystal's structure or ground state is in some doubt; see the notes after the results.", "structure": {"cell": {"a": 2.593, "b": 3.588, "c": 7.706}, "sites": [["Co", "2a", 0, 0, 0], ["Ni", "2a", 0, 0, 0.3386], ["Rh", "2a", 0, 0, 0.6687]], "relaxed_in": "r²SCAN", "starting_structure": "a calculated one from the Alexandria database"}, "values": {"unscreened_plasma_energy_of_free_electrons_eV": 6.09, "least_unscreened_plasma_energy_over_polarisations_eV": 5.58, "polarisation_of_plasmon_and_onset": "along a", "lowest_plasmon_eV": null, "interband_onset_eV": null, "reflectance_percent": {"450 nm": 67, "550 nm": 68, "633 nm": 69, "650 nm": 70}, "permittivity_at_633_nm": {"ε1": -14, "ε2": 28}, "interband_ε2": {"0.5 eV": 103, "0.75 eV": 73, "1 eV": 56, "1.25 eV": 47, "1.5 eV": 38, "2 eV": 27, "3 eV": 15, "5 eV": 5.1}, "plasmonic_quality_−ε1/ε2_at_633_nm": 0.51, "colour_CIELAB": {"L*": 86, "a*": 0, "b*": 1, "C*": 1}, "sunlight_absorbed_by_an_opaque_piece_percent": 27, "daylight_through_a_10_nm_film_percent": 15, "width_of_hyperbolic_range_eV": 0.0, "absorption_of_a_small_sphere_in_water_um2_per_um3": {"400 to 700 nm": 11, "700 to 1350 nm": 2.9}, "mean_interband_ε2_from_800_to_2500_nm": 60}, "ground_state": {"method": "r²SCAN", "program": "dft", "energy_above_hull_meV_per_atom": 41, "magnetic_order": "ferromagnetic"}, "notes_on_the_results": {"notes": ["The free electrons' plasma energy is 6.09 eV (6.8 along a, 5.8 along b and 5.6 along c). The plasmon is given for light polarised along a, where the crystal conducts best. That polarisation's ε₁ first rises through zero at 9.38 eV, but with an ε₂ of 2.3 that is too damped to count as a plasmon. With such a loss a zero counts only if its width is under a fifth of its energy, and this one's width is 2.94 eV. That polarisation has no plasmon up to 24 eV.", "For light polarised along a, the ε₂ of the transitions between bands is already over 1 at 0.3 eV, the lowest energy that is looked at, so no onset is given.", "The absorption of a small sphere of it in water has no strong, clear peak between 0.5 and 5 eV, but rises to 101 μm² per μm³ by 5 eV. The sphere's plasmon needs ε₁ near −3.5 and a small ε₂.", "The remaining notes are on the crystal's structure and ground state.", "The ground state leaves out spin–orbit coupling, which is strong on Rh, and can change or remove the moments, and with them the order and any gap."]}, "run_times": {"this_property": ["r²SCAN single point with independent-particle optics (3 atoms, 6,000 k-points, 58 bands, k·p interpolation between the k-points, spin-polarised): 1.9 min on 16 vCPUs (AMD EPYC)."]}}